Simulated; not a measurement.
{"material": "amorphous SiO₂/largely crystalline HfO₂ with an oxide layer of 50% Ba and 50% V", "family": "dipole layers between amorphous silica and largely crystalline hafnia", "design": {"dopant": "Ba", "codopant": "V", "share": 50}, "added_cations_1e14_per_cm2": {"Ba": 3.63, "V": 3.63}, "method": "Learned potentials made this structure. NEP89 quenched the two films, and PET-MAD relaxed them, and then, with every mass set to 25 u, melted the middle of the stack at 5000 K, held it at 3200 K for 4.5 ps, cooled it to 1400 K in 9 ps and then to 100 K, and relaxed it. r²SCAN at 500 eV (PAW, Γ point, dipole correction) then relaxed it for up to 12 steps, towards 0.12 eV/Å. Atoms tagged 0 stayed where the potentials put them, and those tagged 2 moved as one body. The undoped stacks' and crystalline oxides' values were calculated beforehand in the DFT code, with the same PAW files. A threshold shift is the vacuum step of a blank, which is the same stack with a layer of HfO₂, less this stack's.", "check_against_measurements": "This method missed its check: for six elements, differences between mean shifts were 0.32 V off, where 0.25 was allowed and predicting no change gives 0.44. That supports a large change's direction, and not its size. The other quantities are unchecked. No measured shift was compared for Ba. No measured shift was compared for V.", "limits": "There is no silicon channel, gate metal or fixed charge, and the layer was put at the interface by hand. The potentials have no explicit long-range electrostatics. PET-MAD's energies favour large dipoles more than r²SCAN's do, so it probably exaggerates differences between layers. The slab's free faces can set its gap. The melt's height is fixed by an assumed volume for each oxide, which the added thickness mostly repeats.", "note": "This is one small glass. Its step scatters from glass to glass by 0.6 to 1.2 V, depending on the layer, so only the mean of many is a prediction. A state's shares are as the DFT code divides it among the atoms, and another division would give other shares.", "zero_of_the_shifts": "The blank only adds HfO₂ to HfO₂, which should shift nothing, yet its vacuum step lies 0.26 ± 0.05 V from that of the stack with no layer, for an unknown cause. So the zero of these shifts is unsure by about that much, and those from the blank were mostly more negative than the measured ones.", "threshold_shift_of_all_cells_V": {"mean": -0.621, "standard_error": 0.083, "cells": 127, "mean_from_the_stack_with_no_layer": -0.362}, "r2SCAN": {"vacuum_step_hafnia_less_silica_eV": -0.828, "slab_gap_eV": 1.946, "highest_filled_state_shares": {"Si": 0.0, "O": 0.93, "Hf": 0.06, "V": 0.0, "Ba": 0.0}, "lowest_empty_state_shares": {"Si": 0.0, "O": 0.28, "Hf": 0.02, "V": 0.7, "Ba": 0.0}, "threshold_shift_V": -1.037, "largest_force_left_eV_per_angstrom": 1.034, "dopants": {"Ba": {"effective_coordination_number": 5.42, "oxygen_bond_angstrom": 2.702, "share_of_its_oxygens_on_Si": 0.41, "share_of_its_oxygens_on_Hf": 0.5}, "V": {"effective_coordination_number": 3.92, "oxygen_bond_angstrom": 1.731, "share_of_its_oxygens_on_Si": 0.31, "share_of_its_oxygens_on_Hf": 0.44}}, "Si_O_Si_bridges": 41, "oxygens_on_one_Si": 15, "O_O_bonds": 0}, "structure_from_the_learned_potentials": {"cell_angstrom": [10.5, 10.5, 30.0], "elements": "Si O O O O Si O Si O O O O O O O O Si O O O O Si Si O Si Si Si Si O O O O O O O O O Si O O O Si Si O O O Si O Si Si Si Si O O Si O O O O O O O Si Si O O Si Si O Si O O O O O O O Hf O O O O O O Hf Hf Hf Hf Hf Hf Hf O O Hf Hf Hf Hf Hf Hf Hf Hf Hf Hf O O O O O Hf O O O Hf O O Hf O O O O O O O O O O O O O Hf O O Hf O O O O O Hf O O O O O O O O V O V Ba V O O O Ba O Ba V Ba O O O O O O", "tags": "0000011001100101111111111000100010000001101111100111010010010100111111102211121211121211122221211111122122122111212211122212221222112222111221121111111111111111111111", "positions_angstrom": [[9.438, 1.567, 7.4], [3.667, 6.087, 7.559], [10.252, 8.343, 5.779], [7.912, 2.169, 7.552], [0.241, 3.894, 8.681], [9.622, 1.476, 12.708], [6.91, 6.416, 19.885], [0.986, 3.529, 7.307], [6.335, 0.138, 7.314], [6.707, 4.018, 10.967], [3.756, 0.449, 11.632], [3.45, 8.221, 9.082], [4.907, 9.695, 5.422], [1.983, 1.952, 10.154], [9.073, 8.654, 8.278], [0.127, 1.451, 13.999], [10.139, 6.585, 11.85], [6.367, 1.69, 11.881], [0.318, 7.028, 13.209], [3.558, 8.649, 13.053], [5.753, 10.141, 13.291], [6.038, 7.521, 10.726], [6.732, 0.931, 13.239], [8.719, 5.784, 12.041], [10.085, 4.906, 9.716], [6.342, 1.71, 7.669], [2.511, 9.424, 8.492], [1.383, 8.343, 5.982], [8.328, 0.468, 13.093], [2.467, 2.821, 7.43], [5.47, 8.047, 7.362], [5.261, 2.635, 6.853], [4.922, 5.24, 14.149], [9.355, 0.16, 6.619], [1.267, 4.969, 6.633], [10.402, 2.577, 6.544], [9.43, 6.233, 9.019], [3.481, 10.419, 5.834], [10.253, 1.352, 8.793], [1.568, 10.068, 9.634], [5.284, 6.576, 9.624], [2.72, 5.62, 6.312], [7.8, 4.477, 17.372], [9.019, 3.954, 10.382], [5.981, 1.974, 9.252], [5.309, 8.925, 11.019], [3.09, 1.895, 11.339], [7.583, 8.795, 6.034], [6.082, 9.27, 6.499], [5.856, 2.687, 10.706], [4.521, 9.634, 12.286], [8.975, 7.681, 9.552], [2.229, 6.995, 5.549], [10.363, 0.839, 11.383], [9.071, 9.065, 6.69], [2.196, 9.582, 5.264], [2.181, 2.4, 12.576], [1.453, 8.596, 7.588], [3.56, 4.339, 5.646], [7.472, 7.806, 10.103], [3.37, 10.364, 7.474], [9.869, 7.928, 10.904], [4.518, 7.212, 8.371], [3.714, 2.834, 6.333], [4.262, 4.1, 18.808], [0.57, 5.569, 10.902], [4.012, 5.306, 17.65], [8.171, 4.18, 11.799], [6.12, 10.055, 16.406], [0.732, 0.93, 9.999], [4.264, 2.968, 10.996], [3.457, 1.497, 5.403], [0.243, 9.825, 22.71], [3.748, 2.051, 22.918], [8.883, 3.287, 17.073], [0.202, 3.417, 19.046], [0.568, 9.927, 15.913], [7.246, 0.578, 24.299], [5.501, 3.594, 20.989], [7.242, 9.824, 22.712], [6.655, 4.448, 16.258], [7.264, 3.755, 18.855], [2.021, 3.442, 21.114], [5.494, 6.985, 24.73], [7.35, 4.709, 20.708], [3.746, 0.577, 24.297], [9.093, 2.296, 19.011], [7.294, 9.985, 20.539], [1.987, 7.325, 19.502], [1.994, 8.416, 23.194], [8.995, 3.169, 23.214], [8.993, 4.543, 24.683], [1.996, 1.728, 24.734], [8.949, 7.222, 19.4], [5.495, 8.415, 23.194], [0.281, 9.978, 20.589], [5.188, 3.494, 15.306], [5.449, 2.261, 19.063], [5.459, 7.645, 19.179], [3.577, 4.676, 20.7], [3.682, 10.24, 20.457], [7.244, 5.835, 24.309], [3.744, 5.836, 24.308], [3.756, 4.405, 16.342], [8.994, 6.984, 24.729], [5.493, 9.79, 24.661], [7.32, 8.736, 18.962], [1.992, 4.543, 24.683], [5.496, 3.167, 23.215], [3.643, 8.862, 18.926], [3.875, 1.126, 18.895], [3.514, 2.244, 14.748], [0.244, 5.834, 24.307], [2.604, 6.062, 17.967], [3.742, 4.575, 22.729], [0.245, 0.578, 24.297], [9.059, 0.641, 20.31], [0.255, 8.602, 19.132], [0.248, 6.166, 19.087], [0.243, 4.576, 22.728], [5.494, 4.543, 24.683], [7.245, 4.577, 22.728], [2.044, 8.647, 21.095], [0.245, 2.053, 22.919], [8.997, 9.788, 24.662], [1.993, 6.984, 24.728], [1.866, 0.583, 20.481], [3.745, 7.299, 22.912], [0.244, 7.298, 22.911], [8.995, 8.414, 23.194], [8.912, 3.308, 20.968], [1.895, 5.908, 20.918], [1.996, 3.167, 23.214], [8.996, 1.727, 24.736], [7.244, 7.298, 22.911], [7.246, 2.053, 22.92], [10.227, 0.949, 17.885], [5.732, 0.83, 20.525], [0.297, 4.671, 20.591], [5.497, 1.728, 24.736], [1.996, 9.79, 24.662], [9.076, 5.842, 20.883], [8.93, 8.612, 21.067], [3.74, 9.824, 22.709], [7.266, 4.379, 13.348], [8.984, 2.924, 12.547], [6.476, 1.778, 14.63], [1.851, 2.567, 14.306], [7.239, 6.908, 14.552], [6.91, 0.945, 16.512], [0.622, 4.746, 16.835], [6.445, 5.852, 13.575], [5.456, 2.125, 16.913], [1.575, 4.168, 14.378], [5.166, 6.428, 17.603], [9.116, 8.638, 14.412], [8.562, 0.59, 15.895], [2.872, 6.306, 12.727], [10.376, 0.888, 16.198], [3.343, 0.162, 16.628], [5.952, 6.664, 12.092], [4.124, 6.521, 20.159], [5.52, 8.795, 20.999], [1.248, 2.065, 16.052], [7.255, 1.165, 18.301], [8.494, 5.902, 17.708]]}, "structure_after_r2SCAN": {"cell_angstrom": [10.5, 10.5, 30.0], "elements": "Si O O O O Si O Si O O O O O O O O Si O O O O Si Si O Si Si Si Si O O O O O O O O O Si O O O Si Si O O O Si O Si Si Si Si O O Si O O O O O O O Si Si O O Si Si O Si O O O O O O O Hf O O O O O O Hf Hf Hf Hf Hf Hf Hf O O Hf Hf Hf Hf Hf Hf Hf Hf Hf Hf O O O O O Hf O O O Hf O O Hf O O O O O O O O O O O O O Hf O O Hf O O O O O Hf O O O O O O O O V O V Ba V O O O Ba O Ba V Ba O O O O O O", "tags": "0000011001100101111111111000100010000001101111100111010010010100111111102211121211121211122221211111122122122111212211122212221222112222111221121111111111111111111111", "positions_angstrom": [[9.438, 1.567, 7.4], [3.667, 6.087, 7.559], [10.252, 8.343, 5.779], [7.912, 2.169, 7.552], [0.241, 3.894, 8.681], [9.661, 1.427, 12.728], [7.638, 6.607, 19.772], [0.986, 3.529, 7.307], [6.335, 0.138, 7.314], [6.714, 4.01, 11.017], [3.828, 0.459, 11.508], [3.45, 8.221, 9.082], [4.907, 9.695, 5.422], [1.988, 1.992, 10.153], [9.073, 8.654, 8.278], [0.101, 1.367, 14.031], [10.172, 6.516, 11.881], [6.416, 1.668, 11.866], [0.467, 6.944, 13.177], [3.58, 8.693, 12.945], [5.742, 10.192, 13.309], [6.066, 7.576, 10.677], [6.847, 0.873, 13.191], [8.735, 5.705, 12.154], [10.063, 4.888, 9.713], [6.342, 1.71, 7.669], [2.511, 9.424, 8.492], [1.383, 8.343, 5.982], [8.395, 0.334, 12.958], [2.467, 2.821, 7.43], [5.47, 8.047, 7.362], [5.261, 2.635, 6.853], [5.348, 5.73, 14.328], [9.355, 0.16, 6.619], [1.267, 4.969, 6.633], [10.402, 2.577, 6.544], [9.43, 6.233, 9.019], [3.481, 10.419, 5.834], [10.253, 1.352, 8.793], [1.583, 10.089, 9.628], [5.264, 6.589, 9.64], [2.72, 5.62, 6.312], [8.531, 4.676, 17.251], [9.01, 3.936, 10.402], [6.01, 1.959, 9.255], [5.387, 8.999, 10.968], [3.146, 1.898, 11.284], [7.583, 8.795, 6.034], [6.082, 9.27, 6.499], [5.894, 2.667, 10.709], [4.571, 9.681, 12.231], [9.0, 7.682, 9.554], [2.229, 6.995, 5.549], [10.422, 0.852, 11.388], [9.071, 9.065, 6.69], [2.196, 9.582, 5.264], [2.282, 2.282, 12.607], [1.453, 8.596, 7.588], [3.56, 4.339, 5.646], [7.48, 7.81, 10.02], [3.37, 10.364, 7.474], [9.832, 7.868, 10.96], [4.518, 7.212, 8.371], [3.714, 2.834, 6.333], [4.992, 4.299, 18.712], [0.555, 5.519, 10.891], [4.736, 5.451, 17.505], [8.177, 4.109, 11.846], [6.54, 10.165, 16.509], [0.75, 0.951, 9.997], [4.301, 2.987, 10.943], [3.457, 1.497, 5.403], [0.996, 10.015, 22.577], [4.501, 2.241, 22.785], [9.599, 3.486, 16.918], [0.938, 3.585, 18.9], [1.103, 10.016, 15.759], [8.0, 0.769, 24.166], [6.25, 3.783, 20.864], [7.995, 10.014, 22.579], [7.39, 4.672, 16.138], [8.002, 3.953, 18.717], [2.774, 3.643, 20.976], [6.247, 7.175, 24.597], [8.101, 4.897, 20.581], [4.499, 0.767, 24.164], [9.819, 2.484, 18.843], [8.033, 10.18, 20.389], [2.742, 7.509, 19.358], [2.748, 8.606, 23.061], [9.748, 3.359, 23.081], [9.746, 4.733, 24.55], [2.749, 1.919, 24.601], [9.7, 7.412, 19.281], [6.248, 8.605, 23.061], [1.029, 10.15, 20.461], [6.003, 3.692, 15.142], [6.165, 2.462, 18.991], [6.203, 7.83, 19.015], [4.319, 4.893, 20.583], [4.43, 10.414, 20.344], [7.997, 6.025, 24.176], [4.497, 6.026, 24.175], [4.49, 4.459, 16.263], [9.747, 7.174, 24.596], [6.246, 9.98, 24.528], [8.074, 8.918, 18.816], [2.746, 4.733, 24.55], [6.249, 3.357, 23.082], [4.372, 9.061, 18.772], [4.607, 1.323, 18.806], [4.259, 2.556, 14.408], [0.997, 6.025, 24.174], [3.337, 6.236, 17.803], [4.496, 4.765, 22.596], [0.999, 0.769, 24.164], [9.822, 0.813, 20.116], [1.013, 8.802, 18.972], [0.995, 6.351, 18.956], [0.997, 4.767, 22.595], [6.247, 4.734, 24.55], [7.998, 4.767, 22.595], [2.792, 8.825, 20.956], [0.998, 2.244, 22.786], [9.751, 9.978, 24.529], [2.746, 7.175, 24.595], [2.604, 0.754, 20.326], [4.498, 7.489, 22.78], [0.997, 7.488, 22.778], [9.748, 8.604, 23.062], [9.657, 3.491, 20.827], [2.633, 6.098, 20.777], [2.75, 3.358, 23.081], [9.749, 1.917, 24.603], [7.997, 7.488, 22.778], [8.0, 2.243, 22.787], [10.868, 1.211, 17.587], [6.456, 1.016, 20.453], [1.047, 4.843, 20.452], [6.251, 1.918, 24.604], [2.749, 9.98, 24.53], [9.823, 6.024, 20.738], [9.68, 8.801, 20.927], [4.493, 10.014, 22.576], [7.198, 4.328, 13.427], [8.98, 2.869, 12.582], [6.891, 1.74, 14.59], [2.606, 2.801, 14.258], [7.66, 7.162, 14.379], [7.424, 1.019, 16.489], [1.344, 4.918, 16.728], [6.767, 6.09, 13.522], [6.155, 2.364, 16.826], [2.304, 4.421, 14.257], [5.882, 6.588, 17.469], [9.58, 8.766, 14.389], [9.021, 0.545, 15.886], [3.105, 6.339, 12.605], [10.874, 0.975, 15.888], [3.902, 0.321, 16.632], [6.037, 6.745, 12.043], [4.844, 6.738, 20.01], [6.268, 8.977, 20.84], [1.89, 2.166, 15.725], [7.903, 1.33, 18.244], [9.232, 6.099, 17.578]]}, "run_times": ["melt and quench of 2 cells with the learned potential PET-MAD, 64 runs (166 atoms): 2,913 to 5,235 s each on 4 vCPUs (AMD EPYC, Intel Xeon).", "r²SCAN relaxation, 128 runs (166 atoms): 122 to 1,188 s each on 16 vCPUs (AMD EPYC, Intel Xeon).", "HSE06 single point, 4 runs (166 atoms): 581 to 1,053 s each on 16 vCPUs (AMD EPYC)."]}